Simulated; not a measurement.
{"material": "amorphous Zr₆₂Hf₃₈ oxide", "family": "amorphous high-κ oxides", "design": {"base": "Hf", "second": "Zr", "second_percent": 62, "third": null, "third_percent": 0, "fourth": null, "fourth_percent": 0, "nitrogen": 0}, "nominal_atomic_percent": {"Hf": 12.67, "O": 66.67, "Zr": 20.67}, "method": "One cell of this glass, which learned potentials quenched from the melt and DFT then relaxed. One cell's values scatter about the glass's. Springs kept the hot anions from pairing. So fast a quench leaves more disorder than a real glass has, and the composition may really crystallise or unmix. VASP then calculated the cells in r²SCAN+rVV10 at one k-point, without spin. A cell counts as relaxed if no force is over 0.15 eV/Å. A learned potential proposes how the ions follow a strain or a field, and directions in which it slides are pinned. That can leave one cell's modulus a fifth too high. The moduli are Voigt's averages, an upper bound. Neighbours are counted within 1.32 times the cation's usual distance to its three nearest anions, and their means are over the cations. The mean bond length averages each kind of bond's median. The formation energy is from the elements' crystals and molecules, whose runs had their own cutoff and k-meshes, with no correction. The electrons' responses are plain r²SCAN's. The spectrum is of independent electrons on a finer mesh, with the empty bands raised by HSE06's shift. Tauc's line is fitted where α is 30,000 to 200,000 per cm, and no gap is given where it ends well below the cells' lowest transitions. The index is at 633 nm, from ε∞ in a finite field, with that spectrum's dispersion.", "check_against_measurements": {"summary": "Against measurements on dense films and bulk glasses of oxides and oxynitrides, this method's mean error, and its root-mean-square error in a change, were: density 1% low and 5% (45 cases); Young's modulus 18% low and 21% (29 cases); index 1% high and 3% (34 cases); dielectric constant κ 3% low and 37% (76 cases); Tauc gap 13% low and 23% (31 cases, and 1 with no value). Over amorphous materials of all sorts, they were 1% high and 2% for 50 bond lengths, and 1% high and 13% for 53 coordination numbers. No formation energy or thermal conductivity was compared.", "properties": {"density": {"bar": "met", "least_change_taken_as_resolved": "12%"}, "Young's modulus": {"bar": "missed, with an error in a change of 21% (23% among films), against a bar of 11% and 64% for predicting no change", "least_change_taken_as_resolved": "26%"}, "refractive index": {"bar": "missed, with an error in a change of 4.1% among films, against a bar of 3.5% and 19% for predicting no change", "least_change_taken_as_resolved": "7%"}, "dielectric constant κ": {"bar": "missed, with an error in a change of 37% (45% among films), against a bar of 15% and 90% for predicting no change", "least_change_taken_as_resolved": "57%"}, "Tauc gap": {"bar": "missed, with an error in a change of 23%, against a bar of 9% and 39% for predicting no change", "least_change_taken_as_resolved": "26%"}, "mean bond length": {"bar": "missed, with an error in a change of 2.7% among films, against a bar of 2% and 22% for predicting no change", "least_change_taken_as_resolved": "4%"}, "mean coordination number": {"bar": "missed, with an error in a change of 13% (15% among films), against a bar of 10% and 69% for predicting no change", "least_change_taken_as_resolved": "17%"}}}, "known_limit": "In the comparison with measurements, five of nine films with much La or Zr had a calculated κ of 1.6 to 1.8 times the measured one, though two of LaLuO₃ had a third too little. So a rise in κ that comes from adding either may not be real.", "atoms_in_the_cell": {"Hf": 13, "O": 68, "Zr": 21}, "density_g_per_cm3": 7.022, "youngs_modulus_gpa": 145.127, "mean_coordination": 6.529, "mean_bond_length_angstrom": 2.129, "formation_energy_ev_per_atom": -3.679, "bulk_modulus_gpa": 133.319, "shear_modulus_gpa": 55.032, "failures": [], "structure_from_the_learned_potential": {"cubic_cell_side_angstrom": 10.787, "positions_angstrom": {"Hf": [[8.123, 9.446, 1.575], [3.335, 6.095, 2.094], [2.489, 3.128, 1.043], [5.586, 3.747, 2.532], [6.586, 7.328, 7.041], [7.905, 1.696, 9.675], [0.751, 9.904, 5.748], [5.355, 7.435, 10.396], [3.917, 5.459, 7.81], [5.074, 5.814, 4.769], [9.204, 4.717, 4.119], [8.5, 7.047, 9.935], [8.11, 2.161, 2.029]], "O": [[3.573, 10.562, 1.592], [5.244, 0.903, 7.194], [10.559, 5.211, 7.772], [8.261, 8.457, 6.513], [6.336, 7.439, 4.951], [10.742, 8.104, 5.347], [1.746, 4.904, 1.674], [8.337, 5.718, 5.661], [8.023, 6.153, 8.093], [5.383, 3.793, 4.552], [9.589, 3.425, 5.656], [9.404, 2.643, 8.335], [6.794, 8.266, 8.94], [6.31, 2.738, 0.844], [2.358, 4.894, 6.526], [3.867, 6.873, 6.131], [2.445, 8.721, 5.17], [5.803, 5.453, 6.77], [1.689, 7.331, 3.044], [6.333, 9.797, 2.473], [5.125, 9.6, 10.607], [1.413, 0.244, 9.846], [9.37, 8.567, 2.791], [7.502, 0.449, 0.663], [7.038, 3.396, 8.947], [0.165, 5.532, 5.155], [9.519, 8.724, 0.155], [4.261, 3.445, 8.107], [2.595, 5.374, 9.331], [1.434, 2.383, 7.794], [9.67, 0.523, 9.873], [10.384, 10.103, 7.468], [9.172, 0.512, 2.533], [1.599, 7.39, 7.23], [9.019, 2.745, 0.325], [0.046, 6.413, 0.087], [5.352, 5.753, 2.72], [5.795, 1.179, 9.814], [5.392, 5.535, 9.66], [6.343, 1.663, 3.076], [1.39, 9.178, 1.358], [1.439, 10.719, 3.925], [8.561, 5.298, 10.765], [9.971, 0.338, 5.177], [1.631, 8.435, 9.547], [9.95, 5.823, 2.551], [3.697, 10.285, 8.709], [4.167, 10.683, 4.203], [3.469, 2.242, 10.292], [2.298, 10.638, 6.794], [1.488, 1.84, 2.255], [9.994, 7.715, 8.605], [0.758, 3.383, 10.657], [4.284, 7.535, 8.577], [1.199, 2.478, 4.824], [4.191, 4.406, 0.989], [6.946, 10.761, 5.165], [3.629, 7.581, 0.674], [7.203, 2.714, 6.279], [5.351, 9.098, 6.74], [3.965, 2.374, 2.485], [7.623, 4.023, 2.943], [7.686, 0.208, 8.177], [3.691, 2.126, 5.727], [4.266, 8.042, 3.357], [3.175, 5.486, 4.048], [7.157, 7.753, 0.623], [9.902, 3.138, 2.777]], "Zr": [[2.713, 9.247, 3.043], [5.179, 3.501, 9.94], [2.889, 9.657, 10.626], [5.796, 1.809, 5.368], [5.79, 10.227, 8.652], [10.714, 1.397, 3.504], [1.039, 6.443, 9.039], [10.673, 9.598, 9.406], [8.185, 4.063, 7.343], [0.253, 1.952, 9.397], [3.307, 8.751, 7.167], [5.666, 9.266, 4.325], [1.898, 6.656, 5.177], [8.496, 10.446, 6.428], [2.885, 1.545, 3.998], [0.722, 3.742, 6.396], [3.393, 1.485, 7.756], [9.766, 6.892, 6.621], [0.018, 7.655, 1.828], [10.123, 4.541, 0.933], [5.452, 0.63, 1.227]]}}, "structure_relaxed_by_dft": {"cubic_cell_side_angstrom": 10.798, "positions_angstrom": {"Hf": [[8.076, 9.506, 1.56], [3.297, 6.075, 2.088], [2.541, 3.054, 1.158], [5.603, 3.784, 2.551], [6.58, 7.336, 7.038], [7.945, 1.696, 9.637], [0.722, 9.86, 5.716], [5.284, 7.485, 10.399], [3.89, 5.436, 7.823], [5.054, 5.871, 4.76], [9.221, 4.728, 4.108], [8.392, 7.103, 9.905], [8.122, 2.204, 1.985]], "O": [[3.568, 10.553, 1.642], [5.278, 0.92, 7.125], [10.527, 5.177, 7.787], [8.275, 8.451, 6.542], [6.341, 7.455, 4.974], [10.714, 8.071, 5.273], [1.733, 4.79, 1.809], [8.365, 5.711, 5.674], [8.001, 6.171, 8.084], [5.493, 3.887, 4.58], [9.603, 3.406, 5.629], [9.427, 2.61, 8.293], [6.734, 8.299, 8.919], [6.366, 2.801, 0.847], [2.364, 4.864, 6.547], [3.817, 6.871, 6.157], [2.414, 8.699, 5.181], [5.758, 5.473, 6.792], [1.678, 7.324, 3.02], [6.315, 9.798, 2.463], [5.076, 9.696, 10.556], [1.401, 0.293, 9.889], [9.29, 8.593, 2.779], [7.483, 0.508, 0.629], [7.1, 3.464, 8.98], [0.17, 5.493, 5.169], [9.482, 8.694, 0.142], [4.166, 3.388, 8.277], [2.593, 5.416, 9.352], [1.44, 2.39, 7.85], [9.672, 0.49, 9.873], [10.41, 10.056, 7.465], [9.142, 0.528, 2.518], [1.481, 7.369, 7.201], [9.123, 2.754, 0.277], [0.349, 6.432, 0.209], [5.32, 5.781, 2.706], [5.887, 1.24, 9.704], [5.436, 5.572, 9.728], [6.379, 1.742, 3.106], [1.362, 9.196, 1.309], [1.364, 10.642, 3.878], [8.816, 5.418, 10.754], [9.959, 0.309, 5.176], [1.673, 8.499, 9.456], [10.0, 5.84, 2.571], [3.669, 10.348, 8.641], [4.12, 10.632, 4.232], [3.837, 1.946, 10.794], [2.294, 10.684, 6.67], [1.491, 1.792, 2.316], [9.976, 7.693, 8.664], [0.91, 3.341, 10.683], [4.234, 7.507, 8.581], [1.189, 2.374, 4.905], [4.172, 4.403, 0.978], [6.944, 10.752, 5.171], [3.616, 7.61, 0.724], [7.248, 2.71, 6.306], [5.299, 9.091, 6.75], [3.93, 2.517, 2.703], [7.661, 4.072, 2.9], [7.712, 0.183, 8.171], [3.756, 2.189, 5.672], [4.255, 7.998, 3.421], [3.167, 5.491, 4.046], [7.084, 7.793, 0.592], [9.934, 3.144, 2.777]], "Zr": [[2.72, 9.214, 3.023], [5.263, 3.525, 9.974], [2.828, 9.776, 10.63], [5.866, 1.868, 5.3], [5.772, 10.271, 8.574], [10.682, 1.374, 3.531], [1.012, 6.45, 9.07], [10.665, 9.588, 9.417], [8.237, 4.089, 7.349], [0.224, 1.968, 9.436], [3.252, 8.726, 7.184], [5.67, 9.288, 4.297], [1.877, 6.638, 5.157], [8.496, 10.438, 6.417], [2.85, 1.463, 4.03], [0.704, 3.712, 6.414], [3.384, 1.461, 7.568], [9.795, 6.901, 6.628], [10.777, 7.695, 1.844], [10.303, 4.555, 0.976], [5.36, 0.716, 1.012]]}}, "run_times": ["melt and quench on the learned potential PET-MAD-S 1.6 (with VASP's single points, to correct its pressure), 4 runs (99 to 102 atoms): 6,237 to 11,161 s each on 4 vCPUs (AMD EPYC, Intel Xeon).", "r²SCAN+rVV10 relaxation in VASP, 6 runs (99 to 102 atoms): 459 to 1,615 s each on 16 vCPUs (AMD EPYC, Intel Xeon).", "r²SCAN response to a field in VASP, 4 runs (102 atoms): 1,077 to 2,517 s each on 16 vCPUs (AMD EPYC, Intel Xeon).", "r²SCAN+rVV10 force constants in VASP, 4 runs (102 atoms): 549 to 969 s each on 16 vCPUs (AMD EPYC, Intel Xeon).", "r²SCAN+rVV10 elastic constants in VASP, 5 runs (102 atoms): 878 to 1,934 s each on 16 vCPUs (AMD EPYC, Intel Xeon).", "HSE06 levels in VASP, 4 runs (102 atoms): 212 to 338 s each on 16 vCPUs (AMD EPYC, Intel Xeon).", "r²SCAN optical spectrum in VASP, 4 runs (102 atoms): 559 to 1,111 s each on 16 vCPUs (AMD EPYC, Intel Xeon).", "melt and quench on the learned potential PET-MAD-S 1.6, 2 runs (102 atoms): 3,990 to 4,422 s each on 4 vCPUs (Intel Xeon).", "r²SCAN+rVV10 elastic constants in VASP, with no result: 866 s on 16 vCPUs (Intel Xeon)."]}